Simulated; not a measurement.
{"material": "amorphous SiO₂/largely crystalline HfO₂ with an oxide layer of 75% V and 25% Be", "family": "dipole layers between amorphous silica and largely crystalline hafnia", "design": {"dopant": "Be", "codopant": "V", "share": 75}, "added_cations_1e14_per_cm2": {"Be": 1.81, "V": 5.44}, "method": "Learned potentials made this structure. NEP89 quenched the two films, and PET-MAD relaxed them, and then, with every mass set to 25 u, melted the middle of the stack at 5000 K, held it at 3200 K for 4.5 ps, cooled it to 1400 K in 9 ps and then to 100 K, and relaxed it. r²SCAN at 500 eV (PAW, Γ point, dipole correction) then relaxed it for up to 12 steps, towards 0.12 eV/Å. Atoms tagged 0 stayed where the potentials put them, and those tagged 2 moved as one body. The undoped stacks' and crystalline oxides' values were calculated beforehand in the DFT code, with the same PAW files. A threshold shift is the vacuum step of a blank, which is the same stack with a layer of HfO₂, less this stack's.", "check_against_measurements": "This method missed its check: for six elements, differences between mean shifts were 0.32 V off, where 0.25 was allowed and predicting no change gives 0.44. That supports a large change's direction, and not its size. The other quantities are unchecked. No measured shift was compared for Be. No measured shift was compared for V.", "limits": "There is no silicon channel, gate metal or fixed charge, and the layer was put at the interface by hand. The potentials have no explicit long-range electrostatics. PET-MAD's energies favour large dipoles more than r²SCAN's do, so it probably exaggerates differences between layers. The slab's free faces can set its gap. The melt's height is fixed by an assumed volume for each oxide, which the added thickness mostly repeats.", "note": "This is one small glass. Its step scatters from glass to glass by 0.6 to 1.2 V, depending on the layer, so only the mean of many is a prediction. A state's shares are as the DFT code divides it among the atoms, and another division would give other shares.", "zero_of_the_shifts": "The blank only adds HfO₂ to HfO₂, which should shift nothing, yet its vacuum step lies 0.26 ± 0.05 V from that of the stack with no layer, for an unknown cause. So the zero of these shifts is unsure by about that much, and those from the blank were mostly more negative than the measured ones.", "threshold_shift_of_all_cells_V": {"mean": 0.0, "standard_error": 0.072, "cells": 127, "mean_from_the_stack_with_no_layer": 0.265}, "r2SCAN": {"vacuum_step_hafnia_less_silica_eV": -2.041, "slab_gap_eV": 2.153, "highest_filled_state_shares": {"Si": 0.02, "O": 0.94, "Hf": 0.0, "V": 0.02, "Be": 0.01}, "lowest_empty_state_shares": {"Si": 0.0, "O": 0.25, "Hf": 0.03, "V": 0.71, "Be": 0.0}, "threshold_shift_V": 0.124, "largest_force_left_eV_per_angstrom": 0.077, "dopants": {"Be": {"effective_coordination_number": 3.38, "oxygen_bond_angstrom": 1.598, "share_of_its_oxygens_on_Si": 0.14, "share_of_its_oxygens_on_Hf": 0.71}, "V": {"effective_coordination_number": 3.74, "oxygen_bond_angstrom": 1.708, "share_of_its_oxygens_on_Si": 0.33, "share_of_its_oxygens_on_Hf": 0.46}}, "Si_O_Si_bridges": 43, "oxygens_on_one_Si": 10, "O_O_bonds": 0}, "structure_from_the_learned_potentials": {"cell_angstrom": [10.5, 10.5, 29.0], "elements": "Si Si O O Si O Si O O O O O Si O O O Si O O O O Si O O Si O O O O O Si O O O O O O Si O O Si O O O Si O O O O O O Si O Si O O O Si O Si Si O Si Si Si Si Si O Si O Si O O O O Hf O Hf O O Hf O O Hf Hf Hf O Hf Hf O Hf O O O O O O O O Hf Hf O O O Hf Hf O Hf O O O O O Hf O O Hf Hf O O O Hf O O O O O Hf O O O Hf Hf O O O O Hf Hf Hf O O O O O V O O O O O O V Be V O V O Be O O O V O O O V O O", "tags": "1110110010101001010011110011100110001110111001110010000001111010000001102221222211111211211112222121222122122211211222111121112111222122112121211111111111111111111111111", "positions_angstrom": [[8.045, 7.936, 14.461], [9.439, 3.437, 11.405], [9.808, 7.815, 9.532], [8.092, 8.083, 7.54], [0.102, 2.448, 8.848], [9.452, 8.681, 14.912], [3.524, 4.917, 7.566], [3.116, 3.634, 6.621], [1.413, 9.428, 9.799], [4.098, 6.416, 5.074], [4.253, 3.272, 11.081], [0.769, 2.7, 5.645], [0.557, 8.2, 10.477], [2.774, 8.664, 6.044], [2.64, 6.227, 7.207], [7.611, 1.565, 9.486], [5.498, 5.743, 5.706], [0.054, 3.416, 10.181], [1.29, 6.825, 5.118], [4.812, 10.078, 5.638], [3.774, 8.614, 10.376], [4.464, 4.692, 10.345], [0.556, 4.204, 16.478], [3.228, 0.8, 10.321], [6.309, 0.128, 5.832], [5.06, 5.32, 7.213], [3.237, 7.585, 12.878], [4.026, 5.979, 11.2], [3.429, 4.607, 9.112], [6.863, 2.955, 7.275], [2.055, 2.389, 6.601], [5.145, 2.009, 8.991], [1.679, 7.07, 10.777], [10.346, 6.828, 7.459], [1.585, 2.335, 8.159], [8.13, 5.674, 8.553], [10.107, 8.265, 11.81], [8.751, 0.84, 10.358], [5.546, 1.059, 11.496], [6.619, 6.899, 5.65], [5.513, 3.791, 14.396], [10.062, 0.996, 9.373], [7.701, 7.081, 10.738], [3.594, 10.123, 8.073], [2.75, 7.057, 5.813], [8.281, 4.458, 10.91], [5.989, 5.035, 9.949], [8.323, 9.829, 10.749], [6.418, 1.572, 5.073], [9.166, 7.465, 5.218], [8.956, 1.89, 11.589], [3.431, 10.082, 6.467], [10.021, 4.987, 5.708], [7.791, 7.989, 5.933], [2.642, 0.963, 6.103], [6.151, 4.342, 5.099], [6.517, 0.387, 7.417], [3.204, 7.354, 11.246], [1.628, 7.18, 16.765], [2.993, 9.866, 9.607], [4.528, 1.772, 10.47], [9.66, 3.036, 7.628], [7.496, 5.576, 10.082], [9.029, 7.041, 8.38], [10.364, 6.546, 5.848], [6.956, 3.012, 5.642], [6.589, 1.735, 8.303], [8.534, 3.008, 5.246], [9.867, 3.431, 6.053], [9.768, 4.015, 12.9], [8.48, 8.369, 11.499], [7.341, 9.453, 5.38], [6.084, 7.373, 23.921], [8.476, 9.122, 21.914], [3.277, 0.372, 23.868], [5.512, 0.092, 18.047], [5.755, 2.123, 22.11], [9.893, 0.369, 22.399], [6.084, 0.373, 23.921], [3.227, 9.123, 21.912], [0.475, 3.488, 18.511], [6.232, 0.07, 14.058], [4.722, 2.517, 13.883], [3.18, 2.041, 19.782], [2.924, 8.908, 16.41], [7.228, 9.122, 23.498], [9.702, 3.725, 20.109], [8.335, 2.223, 19.832], [4.642, 7.372, 22.394], [8.41, 6.315, 14.435], [0.376, 7.484, 18.447], [1.708, 9.643, 15.108], [6.933, 0.288, 16.539], [5.755, 5.622, 22.109], [3.226, 2.124, 21.912], [0.835, 0.369, 23.924], [3.226, 5.626, 21.912], [3.127, 4.268, 16.803], [8.525, 3.873, 23.873], [5.156, 3.944, 17.842], [1.98, 5.62, 23.499], [6.084, 3.874, 23.923], [0.505, 9.121, 22.111], [6.596, 5.854, 17.473], [7.229, 5.622, 23.499], [1.98, 2.12, 23.499], [1.646, 1.84, 18.25], [7.229, 2.121, 23.499], [0.834, 3.87, 23.927], [3.275, 3.872, 23.867], [7.29, 0.76, 18.98], [1.296, 5.458, 18.438], [8.476, 2.123, 21.915], [5.533, 7.281, 18.69], [3.974, 7.372, 15.488], [3.276, 7.373, 23.87], [9.892, 7.37, 22.399], [4.643, 3.873, 22.395], [1.924, 0.339, 20.142], [4.368, 3.839, 20.146], [4.592, 2.012, 18.177], [2.871, 5.479, 19.872], [0.504, 5.62, 22.112], [4.478, 0.255, 20.103], [4.219, 5.721, 18.386], [9.736, 7.76, 20.15], [0.504, 2.121, 22.114], [2.976, 9.119, 19.885], [0.104, 0.06, 13.074], [6.653, 8.932, 18.812], [0.836, 7.37, 23.924], [1.981, 9.119, 23.498], [9.892, 3.87, 22.4], [7.18, 6.535, 19.781], [8.525, 7.373, 23.874], [8.525, 0.371, 23.872], [6.925, 4.045, 13.604], [8.429, 9.262, 19.807], [4.644, 0.374, 22.396], [8.792, 0.46, 17.085], [5.754, 9.123, 22.108], [9.431, 9.26, 18.006], [8.476, 5.624, 21.914], [9.405, 2.13, 18.075], [3.687, 0.008, 13.272], [7.781, 5.461, 18.641], [4.42, 7.378, 20.344], [4.628, 10.024, 16.232], [1.873, 7.398, 19.84], [9.97, 0.797, 15.591], [4.685, 5.18, 13.984], [1.891, 3.668, 19.997], [3.536, 6.443, 14.171], [1.358, 0.388, 18.708], [1.828, 5.264, 16.475], [8.742, 3.831, 15.477], [0.086, 10.016, 14.551], [4.154, 8.782, 18.236], [6.146, 9.799, 15.425], [9.302, 5.981, 18.106], [9.461, 0.444, 20.304], [7.744, 8.379, 12.924], [8.528, 4.578, 14.107], [2.095, 5.684, 14.67], [1.642, 9.449, 18.098], [5.716, 3.741, 15.997], [5.028, 0.852, 13.212], [6.848, 8.361, 15.423], [7.098, 3.762, 18.911]]}, "structure_after_r2SCAN": {"cell_angstrom": [10.5, 10.5, 29.0], "elements": "Si Si O O Si O Si O O O O O Si O O O Si O O O O Si O O Si O O O O O Si O O O O O O Si O O Si O O O Si O O O O O O Si O Si O O O Si O Si Si O Si Si Si Si Si O Si O Si O O O O Hf O Hf O O Hf O O Hf Hf Hf O Hf Hf O Hf O O O O O O O O Hf Hf O O O Hf Hf O Hf O O O O O Hf O O Hf Hf O O O Hf O O O O O Hf O O O Hf Hf O O O O Hf Hf Hf O O O O O V O O O O O O V Be V O V O Be O O O V O O O V O O", "tags": "1110110010101001010011110011100110001110111001110010000001111010000001102221222211111211211112222121222122122211211222111121112111222122112121211111111111111111111111111", "positions_angstrom": [[8.392, 8.18, 14.444], [9.506, 3.518, 11.38], [9.854, 7.751, 9.56], [8.092, 8.083, 7.54], [0.111, 2.469, 8.837], [9.848, 8.912, 14.725], [3.524, 4.917, 7.566], [3.116, 3.634, 6.621], [1.458, 9.43, 9.77], [4.098, 6.416, 5.074], [4.246, 3.27, 11.1], [0.769, 2.7, 5.645], [0.581, 8.249, 10.492], [2.774, 8.664, 6.044], [2.64, 6.227, 7.207], [7.652, 1.65, 9.466], [5.498, 5.743, 5.706], [0.076, 3.475, 10.134], [1.29, 6.825, 5.118], [4.812, 10.078, 5.638], [3.816, 8.559, 10.329], [4.455, 4.699, 10.378], [1.163, 4.492, 16.743], [3.338, 0.72, 10.412], [6.309, 0.128, 5.832], [5.06, 5.32, 7.213], [3.497, 7.735, 12.899], [3.964, 5.938, 11.281], [3.45, 4.629, 9.121], [6.863, 2.955, 7.275], [2.055, 2.389, 6.601], [5.174, 1.975, 9.055], [1.685, 7.159, 10.968], [10.346, 6.828, 7.459], [1.585, 2.335, 8.159], [8.13, 5.674, 8.553], [10.112, 8.473, 11.783], [8.762, 0.921, 10.365], [5.64, 1.173, 11.627], [6.619, 6.899, 5.65], [5.97, 4.082, 14.551], [10.089, 1.024, 9.401], [7.71, 7.146, 10.756], [3.594, 10.123, 8.073], [2.75, 7.057, 5.813], [8.314, 4.526, 10.941], [5.985, 5.095, 10.022], [8.279, 9.913, 10.714], [6.418, 1.572, 5.073], [9.166, 7.465, 5.218], [8.999, 1.974, 11.599], [3.431, 10.082, 6.467], [10.021, 4.987, 5.708], [7.791, 7.989, 5.933], [2.642, 0.963, 6.103], [6.151, 4.342, 5.099], [6.517, 0.387, 7.417], [3.254, 7.376, 11.302], [2.365, 7.414, 17.019], [3.046, 9.844, 9.606], [4.585, 1.763, 10.552], [9.66, 3.036, 7.628], [7.504, 5.623, 10.101], [9.029, 7.041, 8.38], [10.364, 6.546, 5.848], [6.956, 3.012, 5.642], [6.589, 1.735, 8.303], [8.534, 3.008, 5.246], [9.867, 3.431, 6.053], [10.015, 4.154, 12.799], [8.482, 8.469, 11.478], [7.341, 9.453, 5.38], [6.81, 7.639, 24.126], [9.202, 9.388, 22.119], [4.002, 0.638, 24.074], [6.179, 0.36, 18.243], [6.481, 2.389, 22.316], [10.619, 0.635, 22.605], [6.809, 0.639, 24.127], [3.953, 9.39, 22.117], [1.184, 3.722, 18.719], [6.683, 0.455, 14.213], [5.116, 2.842, 14.038], [3.893, 2.298, 19.99], [3.526, 9.228, 16.556], [7.954, 9.388, 23.704], [10.412, 3.98, 20.31], [9.048, 2.485, 20.025], [5.368, 7.639, 22.6], [8.775, 6.565, 14.408], [1.097, 7.74, 18.69], [2.096, 9.751, 15.367], [7.549, 0.551, 16.714], [6.481, 5.888, 22.314], [3.952, 2.39, 22.118], [1.56, 0.635, 24.13], [3.952, 5.892, 22.118], [3.744, 4.532, 17.082], [9.25, 4.14, 24.079], [5.852, 4.225, 18.036], [2.706, 5.886, 23.705], [6.81, 4.14, 24.128], [1.23, 9.387, 22.317], [7.283, 6.119, 17.655], [7.955, 5.888, 23.705], [2.705, 2.386, 23.705], [2.341, 2.062, 18.48], [7.954, 2.388, 23.705], [1.56, 4.137, 24.133], [4.001, 4.138, 24.073], [7.997, 1.028, 19.162], [1.955, 5.726, 18.702], [9.202, 2.39, 22.12], [6.233, 7.551, 18.874], [4.489, 7.771, 15.46], [4.002, 7.639, 24.076], [10.618, 7.636, 22.605], [5.369, 4.14, 22.601], [2.656, 0.59, 20.391], [5.081, 4.102, 20.364], [5.309, 2.292, 18.399], [3.57, 5.735, 20.088], [1.23, 5.887, 22.318], [5.196, 0.507, 20.299], [4.923, 5.981, 18.611], [10.441, 8.05, 20.342], [1.229, 2.387, 22.32], [3.707, 9.364, 20.085], [0.79, 0.208, 13.126], [7.334, 9.207, 19.04], [1.562, 7.636, 24.13], [2.707, 9.385, 23.704], [10.618, 4.136, 22.606], [7.878, 6.786, 19.973], [9.251, 7.639, 24.079], [9.251, 0.637, 24.077], [7.384, 4.214, 13.756], [9.131, 9.555, 19.986], [5.369, 0.64, 22.602], [9.417, 0.758, 17.243], [6.48, 9.389, 22.314], [10.085, 9.575, 18.173], [9.202, 5.891, 22.12], [10.106, 2.39, 18.258], [4.071, 0.302, 13.726], [8.478, 5.726, 18.821], [5.155, 7.667, 20.545], [5.192, 10.387, 16.444], [2.592, 7.652, 20.089], [10.425, 0.98, 15.615], [5.208, 5.5, 14.111], [2.613, 3.919, 20.198], [4.006, 6.733, 14.244], [2.04, 0.626, 18.982], [2.465, 5.531, 16.715], [9.377, 4.165, 15.501], [0.568, 10.191, 14.598], [4.843, 9.008, 18.39], [6.694, 10.149, 15.573], [9.98, 6.289, 18.297], [10.182, 0.72, 20.501], [7.83, 8.515, 12.949], [8.982, 4.826, 14.125], [2.663, 5.926, 14.905], [2.319, 9.694, 18.353], [6.238, 4.045, 16.146], [5.381, 1.147, 13.417], [7.327, 8.678, 15.525], [7.804, 4.015, 19.076]]}, "run_times": ["melt and quench of 2 cells with the learned potential PET-MAD, 64 runs (169 atoms): 3,076 to 5,686 s each on 4 vCPUs (AMD EPYC, Intel Xeon).", "r²SCAN relaxation, 127 runs (169 atoms): 107 to 1,197 s each on 16 vCPUs (AMD EPYC, Intel Xeon).", "HSE06 single point, 4 runs (169 atoms): 589 to 665 s each on 16 vCPUs (AMD EPYC)."]}